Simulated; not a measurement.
{"formula": "Ni2PtCu", "space_group": "I4/mmm", "property": "magnetocrystalline anisotropy and orbital moments", "method": {"name": "r²SCAN with spin–orbit coupling, in the projected form, by second variation, summed by tetrahedra", "program": "dft", "known_error": "On 20 ferromagnetic metals in our tests, given their measured structures and orders, it had the measured easy direction for 16 and the anisotropy constant within a factor of two for 10, but another order can reverse its sign. r²SCAN has no unique form for spins that can tilt. On 60 random magnets with small cells, in the DFT code but with smearing, older PAW data and coarser k-meshes, the spin–orbit part in its multicollinear form, which we trust less, differed from the projected form's by a median of 21%, and had the other sign for 6. In the projected form, second variation came within 10% of self-consistent runs for 56 of the 58 of those that had both."}, "notes": ["With so heavy an element, second variation can be a third off a self-consistent result.", "The anisotropy is for 0 K, and includes the dipolar energy. We haven't tested the orbital moments against measurements.", "The remaining notes are on the crystal's structure and ground state.", "r²SCAN can give a metal moments that are too large, or that the real one lacks, and can choose the wrong order."], "structure": {"cell": {"a": 3.651, "c": 7.237}, "sites": [["Ni", "4d", 0, 0.5, 0.25], ["Pt", "2a", 0, 0, 0], ["Cu", "2b", 0, 0, 0.5]], "relaxed_in": "r²SCAN", "starting_structure": "a calculated one from the Alexandria database"}, "values": {"anisotropy_constant_MJ_per_m3": -7.83, "anisotropy_energy_meV_per_magnetic_atom": -1.2, "easy_plane_at_right_angles_to": "c", "direction_is_clear_of_the_k_point_error": true, "field_that_turns_it_out_of_the_plane_T": 47, "spin_magnetisation_T": 0.42, "orbital_moments_μB": {"spins along c": {"Ni": 0.041, "Pt": 0.076}, "spins along a": {"Ni": 0.007, "Pt": 0.129}}}, "ground_state": {"method": "r²SCAN", "program": "dft", "energy_above_hull_meV_per_atom": 44, "magnetic_order": "ferromagnetic"}, "notes_on_the_results": {"notes": ["Spin–orbit coupling is added to the collinear state by second variation. In r²SCAN the spin moments within atomic spheres are Ni 0.78, Pt 0.30 μB. The magnetic atoms are taken to be those of Ni.", "The spins lie in the plane at right angles to c. Along c they cost 1.18 meV per magnetic atom more, so K = −7.83 MJ/m³, to within about 0.32 from the k-points and how they are summed.", "In meV per magnetic atom, the energy along a less that along c is made of −1.13 from spin–orbit coupling in second variation with smearing, −0.04 from removing the smearing and +0.00 from the dipolar fields between the atoms (without a sample's shape). Half the change in each element's spin–orbit energy is Ni +0.07, Pt −1.22, Cu +0.07. That splits what two elements cause together equally between them, and would add up to the first part if second order were exact.", "Orbital moments are means over a site's atoms, projected on orthogonalised (Löwdin) atomic orbitals, in second variation, and positive where parallel to the atom's spin.", "As a magnet it has no easy axis, and so no magnetic hardness.", "The dipolar part is summed over the spin density of the run without spin–orbit coupling. It leaves out each atom's field on itself, taking an atom to be all the points that lie nearest to it.", "In its projected form, r²SCAN sees the spin density only along the direction that is being tested, so a tilt of the spins away from that direction has no exchange field.", "The finest k-mesh has 6,912 points. The directions' energies are summed on it by tetrahedra, which have no smearing but converge more slowly with the k-mesh. The density, the spin and orbital moments and the elements' shares have a Gaussian smearing of 0.1 eV. The PAW data and the cutoff, of 627 eV, are the defaults of the DFT code."]}, "run_times": {"this_property": ["r²SCAN single point (4 atoms, 864 k-points, spin-polarised): 12 s on 4 vCPUs (Intel Xeon).", "NumPy and SciPy, dipolar sum over the spin density: 1 s on 4 vCPUs (Intel Xeon).", "r²SCAN single point with force-theorem magnetic anisotropy, continued from the converged state (4 atoms, 864 k-points, 6,912-point k-mesh for the non-self-consistent bands, spin-polarised): 72 s on 4 vCPUs (Intel Xeon).", "Together these used 5.7 vCPU-minutes."]}}